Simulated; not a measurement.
{"step": "RhCl(CO)2* → Rh(CO)2* + Cl*", "covered_by": "H*, 12 in the cell, or 11.9 a nm²", "face": "RhAl(110)", "about": "Part of a network of reactions for the thermal atomic layer deposition of RhAl on itself. The slab was cut from the crystal at rev-vdW-DF2's lattice (a = 2.990 Å), and is 6.4 Å thick, with its lowest 50% of atoms held and Al and Rh outermost. In rev-vdW-DF2 it had the lowest surface energy of 8 endings of 5 low-index faces that aren't polar, each in its smallest cell, at chemical potentials midway between those of the film's equilibria with its two neighbouring solids. In rev-vdW-DF2's tests of this slab with Cl, CO and an adatom, a finer k-mesh than the energies' moved an energy of adsorption by up to 0.04 eV (2.3%), a wider cell (where the site was the same) by 0.009 eV (0.5%), and more held layers by 0.06 eV (3.7%), where the percentages are of those energies' mean size.", "method": "Plane-wave PAW DFT in our DFT code. rev-vdW-DF2 made the structures and vibrations, from starts that learned potentials proposed, and r²SCAN+rVV10, optB88-vdW and RPBE are single points on those structures. optB88-vdW is close kin to rev-vdW-DF2, so their agreement shows little. RPBE has no dispersion, so it binds large fragments too weakly, to the slab and to each other. A star marks what is adsorbed. Energies are electronic, with no zero-point energy unless they say so. PET-MAD ran with D3 dispersion. The slab is Al32Rh32, with its lowest 32 atoms held, in a cell of 1.01 nm² by 25 Å, with a dipole correction. Its k-mesh is 2×2 shifted for structures and 3×3 for energies, which are extrapolated from a Gaussian smearing of 0.2 eV. Each energy had a search for lower electronic states. rev-vdW-DF2's also tested for a magnet, and the other methods have spin only where it found one. In a bond or a structure the slab's atoms are marked (s) and the layer's (l), and z is from the slab's highest atom under the layer alone. Atoms count as bonded within 1.22 times the sum of their covalent radii plus 0.1 Å, and hollows of different stacking aren't told apart. Wavenumbers are with the slab held still, so by the reduced mass the stretch of a bond to one of its atoms is too low, by up to about half where that atom is much the lighter. The layer is held still too, so the stretch of a heavy atom's bond to one of its light atoms can be several times too low. The layer's copies are spectators, and whatever the equation names is added to them. Every structure has that same count, which stay whole on the slab but are arranged anew, and its energy is taken against the layer alone, as its own search arranged it, which needn't be the lowest way. What is added can squeeze the spectators into the rest of a small cell, which can cost more than on a wide face at this coverage. Only a metal atom that is added, bare or in a complex, may bond to spectators, and not if one of its ligands is their like. Any other bond to one counts as another species, and so as another step. Whether such a layer would form, or last at a process's temperature, isn't tested here. Each reactant and product is at its lowest found, in a cell of its own with the whole layer. But RhCl(CO)2* was sought by landing the free molecule, so a lower form may lie behind a barrier. A path may pass through such a form, and the values still count from the given one.", "the_layer_alone_in_rev-vdW-DF2": {"copies_by_their_bonds": {"H to 1 Rh": 8, "H to 1 Al and 1 Rh": 4}}, "search": "The learned potential PET-MAD began 18 scans and 40 guesses with the bonds half made, tried tops in 96 further arrangements of the spectators, and refined the lowest. DFT tried 4 of its lowest paths, and a lower one may exist. Moves between sites, of the spectators too, are taken to be faster than the step.", "known_errors": ["Against 15 barriers of small molecules on Ru, Rh, Ir and NiAl, derived from measurements (three are those of functionals that match molecular beams, one of them RPBE), the mean absolute error was 0.41 eV (46% of the mean size) in rev-vdW-DF2, 0.50 (55%) in r²SCAN+rVV10, 0.35 (39%) in optB88-vdW and 0.16 (18%) in RPBE. On average rev-vdW-DF2 put the 7 from the gas 0.56 eV (77%) too low, the 5 splittings on the surface 0.29 eV (31%) too low and the 3 recombinations 0.28 eV (22%) too high. In rev-vdW-DF2, 29 differences between them of over 0.2 eV (0.87 on average) were 58% off, and 86% had the right sign. So rev-vdW-DF2 missed our pass mark (0.2 eV and 25%, with differences under 50% off and 85% right in sign). RPBE met it. Trends between faces are barely tested. No measured case had a halogen, a precursor or a large ligand, or was on Mo or a silicide.", "In all 26 whole reactions that were checked against tabulated enthalpies (of metal halides, carbonyls and RuO₄), all four methods put the way from the gaseous precursor to the film too far uphill, by a mean 1.6 to 1.9 eV a molecule (47% to 57% of the mean size). Their spread doesn't show this error, and how it's shared among the steps is unknown.", "That check is of clean faces. Among spectators only two values were checked, water's binding among O on Ru and CO's barrier to burning among O on Rh (with 0.44 of a layer, against the measured 0.5), and the mean absolute error was 0.18 eV (20% of the mean size) in rev-vdW-DF2, 0.33 (37%) in r²SCAN+rVV10, 0.18 (21%) in optB88-vdW and 0.27 (30%) in RPBE. These are too few for a pass.", "A lower arrangement may exist. A fragment that is no step's reactant has seldom had such a start.", "Of 161 random states and tops on covered faces, a search twice as long from another seed found one lower by over 0.1 eV for 29 (18%), by 1.12 eV at most, and only a higher one for 25. It found one for 1 of the 2 that had none.", "In 14 random cases with no spin in the narrower cells, VASP's r²SCAN+rVV10 gave the saddles' heights over their two ends within 0.008 eV of this program's on average (1.0% of their mean size), and 0.04 eV at worst."], "outcome": "The top is a saddle that was converged on DFT's forces, with a negative curvature along its mode. DFT relaxations from its two sides gave the structures before and after it. Those could stop at 0.05 eV/Å, so either may be a shelf and no true minimum.", "top_above_the_reactants_eV": {"covered": {"rev-vdW-DF2": 0.63, "r²SCAN+rVV10": 0.7, "optB88-vdW": 0.65, "RPBE": 0.5, "range": "0.20 eV, 32% of their mean size (0.07 eV without RPBE)"}, "clean": {"rev-vdW-DF2": 0.14, "r²SCAN+rVV10": 0.1, "optB88-vdW": 0.14, "RPBE": 0.09}}, "top_above_the_free_molecule_eV": {"covered": {"rev-vdW-DF2": -2.37, "r²SCAN+rVV10": -2.54, "optB88-vdW": -2.35, "RPBE": -1.16, "range": "1.38 eV, 66% of their mean size (0.19 eV without RPBE)", "signs": "agree"}, "clean": {"rev-vdW-DF2": -3.2, "r²SCAN+rVV10": -3.6, "optB88-vdW": -3.15, "RPBE": -1.77}}, "rise_of_the_top_from_the_clean_face_eV": {"rev-vdW-DF2": 0.83, "r²SCAN+rVV10": 1.07, "optB88-vdW": 0.79, "RPBE": 0.61, "range": "0.46 eV, 56% of their mean size (0.28 eV without RPBE)", "signs": "agree"}, "entrance": "PET-MAD pressed the molecule through the layer onto the slab and lifted it off in several ways, and DFT relaxed only the highest point of the lowest one or two, with the height of its centre held and springs that keep its bonds from stretching far, which can raise it. A point whose layer then moved by over 0.8 Å is passed over, so the easiest way in may be lower. It lay 3.4 Å from the slab, and at -0.33 eV against the free molecule in rev-vdW-DF2. So no clear barrier over the gas was seen, but the potential may hide one further in.", "rates": {"about": "By transition-state theory, at kT/h over the highest in free energy of the top and the two sides, with no tunnelling, diffusion or count of equivalent paths. Where two fragments meet, a constant is per site, and is to be multiplied by both coverages. The adsorbate's atoms vibrate harmonically on a rigid slab, with imaginary modes and those under 50 cm⁻¹ raised to that, which understates the entropy of what is loosely bound. They leave out the layer's own vibrations and the entropy of its arrangements. The products apart have no energy here, so no rise to them is counted.", "°C": [200, 300, 400], "forward": {"rev-vdW-DF2_zero_point_change_to_the_top_eV": -0.02, "rev-vdW-DF2_prefactor_over_the_top_at_300_°C_per_s": "1.5e+13", "log10_rate_constant_per_s": {"rev-vdW-DF2": [6.5, 7.7, 8.6], "r²SCAN+rVV10": [5.8, 7.1, 8.0], "optB88-vdW": [6.3, 7.6, 8.4], "RPBE": [8.0, 8.9, 9.6], "range": [2.2, 1.8, 1.6], "range_without_RPBE": [0.7, 0.6, 0.6]}}, "from_the_gas": {"about": "Of an ideal gas that is trapped at every collision, and then either leaves or takes this step, on 15 sites a nm². It assumes a free way to where the path begins, which may be a ready hole in the layer, so the real chance may be orders of magnitude lower.", "collisions_per_site_and_s_at_10_Pa": [5800.0, 5300.0, 4900.0], "log10_chance_per_collision_if_the_way_in_is_free": {"rev-vdW-DF2": [0.0, 0.0, 0.0], "r²SCAN+rVV10": [0.0, 0.0, 0.0], "optB88-vdW": [0.0, 0.0, 0.0], "RPBE": [0.0, 0.0, 0.0], "range": [0.0, 0.0, 0.0], "range_without_RPBE": [0.0, 0.0, 0.0]}}}, "in_rev-vdW-DF2": {"apart": {"RhCl(CO)2*": "Rh to 1 Al and 2 Rh; C to 1 Rh; Cl to 1 Al; Rh to a spectator's H"}, "along_the_path": {"before": {"eV_against_the_top_on_the_structures_mesh": -0.14, "parting_Rh1–Cl6_Å": 2.6, "bonded": "Rh to 1 Al and 2 Rh; Cl to 1 Al; Rh to a spectator's H (×2)"}, "top": {"eV_against_the_top_on_the_structures_mesh": 0.0, "parting_Rh1–Cl6_Å": 2.99, "bonded": "Rh to 1 Al and 2 Rh; Cl to 2 Al and 1 Rh; Rh to a spectator's H (×2)"}, "after": {"eV_against_the_top_on_the_structures_mesh": -0.05, "parting_Rh1–Cl6_Å": 3.4, "bonded": "Rh to 1 Al and 2 Rh; Cl to 1 Al and 1 Rh; Rh to a spectator's H (×2)"}}, "at_the_top": {"bonds_to_the_slab_Å": {"Rh1–Rh(s)": [2.81, 2.91], "Rh1–Al(s)": [2.82], "Cl6–Al(s)": [2.5, 2.64], "Cl6–Rh(s)": [2.61]}, "own_bonds_Å": {"Rh1–C2": 1.91, "C2–O3": 1.15, "Rh1–C4": 1.88, "C4–O5": 1.15}, "bader_charge_e": -0.66, "bader_charges_e": {"Rh1": 0.27, "C2": 0.99, "O3": -1.1, "C4": 0.97, "O5": -1.11, "Cl6": -0.68}, "work_function_eV": {"the_layer_alone": 4.74, "with_it": 5.01}, "wavenumbers_cm-1": "11 43 52 72 84 93 124 132 152 182 291 363 422 449 463 508 1988 2034", "to_the_nearest_spectators_Å": ["Rh1–H(l) 1.77", "Rh1–H(l) 1.78", "Cl6–H(l) 2.90"], "structure_Å": "Rh1 0.00 0.00 2.28; C2 -0.99 -0.39 3.86; O3 -1.56 -0.55 4.85; C4 1.49 0.78 3.11; O5 2.38 1.28 3.64; Cl6 0.99 -2.81 2.00; Al(s) 1.37 -1.07 0.05; Rh(s) -1.29 -1.06 -0.11; Rh(s) 0.49 1.29 -0.17; Al(s) -0.31 -3.57 0.00; Rh(s) 2.33 -3.56 -0.11; H(l) -0.17 1.54 1.42; H(l) -1.53 -0.59 1.57; H(l) 3.37 -4.14 1.03"}}, "notes": ["The clean face's top is no saddle."], "doubts": ["Some of these results are doubtful; see the notes after them."], "notes_on_the_results": {"doubts": ["In rev-vdW-DF2 2 of 5 starts of RhCl(CO)2* on the clean face didn't stay as they were. The lowest of those became Rh(CO)2* + Cl*, 0.73 eV below the given state, which may be short-lived.", "On PET-MAD 31 of 112 starts of RhCl(CO)2* on the clean face broke up, so it may split as it lands. Its state is only the lowest that stayed whole.", "On a rigid slab the saddle has no imaginary mode, so its lowest one is left out of the rates."]}, "run_times": ["a search for a fragment's layers with the learned potential PET-MAD (88 atoms): 1,037 s on 16 vCPUs (AMD EPYC).", "anneals by molecular dynamics, and relaxations with a learned potential, and not DFT (76 atoms): 108 s on one shared H100.", "relaxations with a learned potential, and not DFT (76 atoms): 1 s on one shared H100.", "rev-vdW-DF2 relaxation of a slab in our DFT code, 4 runs (76 atoms): 35 to 62 s each on 16 vCPUs (AMD EPYC).", "rev-vdW-DF2 single point on a slab in our DFT code, with a search for lower electronic states, 4 runs (76 to 82 atoms): 26 to 252 s each on 16 vCPUs (AMD EPYC, Intel Xeon).", "a search for a fragment's poses with the learned potential PET-MAD (70 atoms): 886 s on 16 vCPUs (AMD EPYC).", "a search for a step's saddles with the learned potential PET-MAD, 2 runs (70 to 82 atoms): 892 to 1,424 s each on 16 vCPUs (AMD EPYC).", "a search for a fragment's poses among spectators with the learned potential PET-MAD (82 atoms): 784 s on 16 vCPUs (AMD EPYC).", "rev-vdW-DF2 search for a saddle and its ends in our DFT code, with the learned potential PET-MAD choosing the steps (82 atoms): 825 s on 16 vCPUs (AMD EPYC).", "r²SCAN+rVV10 single point on a slab in our DFT code, with a search for lower electronic states, 2 runs (76 to 82 atoms): 140 to 176 s each on 16 vCPUs (AMD EPYC, Intel Xeon).", "optB88-vdW single point on a slab in our DFT code, with a search for lower electronic states, 2 runs (76 to 82 atoms): 42 to 48 s each on 16 vCPUs (AMD EPYC).", "RPBE single point on a slab in our DFT code, with a search for lower electronic states, 2 runs (76 to 82 atoms): 32 to 119 s each on 16 vCPUs (AMD EPYC, Intel Xeon).", "rev-vdW-DF2 force constants of an adsorbate by finite differences in our DFT code (82 atoms): 571 s on 16 vCPUs (Intel Xeon)."]}